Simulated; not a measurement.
{"material": "amorphous SiO₂/largely crystalline HfO₂ with an oxide layer of 75% P and 25% Sr", "family": "dipole layers between amorphous silica and largely crystalline hafnia", "design": {"dopant": "Sr", "codopant": "P", "share": 75}, "added_cations_1e14_per_cm2": {"P": 5.44, "Sr": 1.81}, "method": "Learned potentials made this structure. NEP89 quenched the two films, and PET-MAD relaxed them, and then, with every mass set to 25 u, melted the middle of the stack at 5000 K, held it at 3200 K for 4.5 ps, cooled it to 1400 K in 9 ps and then to 100 K, and relaxed it. r²SCAN at 500 eV (PAW, Γ point, dipole correction) then relaxed it for up to 12 steps, towards 0.12 eV/Å. Atoms tagged 0 stayed where the potentials put them, and those tagged 2 moved as one body. The undoped stacks' and crystalline oxides' values were calculated beforehand in the DFT code, with the same PAW files. A threshold shift is the vacuum step of a blank, which is the same stack with a layer of HfO₂, less this stack's. In trials with P alone, no chain of bonds joined the silica to the hafnia in 3 of 16 cells. The shift of such a cell is that of two separate faces with the oxide between them, and not of a bonded gate stack.", "check_against_measurements": "This method missed its check: for six elements, differences between mean shifts were 0.32 V off, where 0.25 was allowed and predicting no change gives 0.44. That supports a large change's direction, and not its size. The other quantities are unchecked. No measured shift was compared for P. Measured with Sr alone, in other stacks: the most negative of five caps of unknown dose (Kirsch et al., Applied Physics Letters, 2008), whose shifts were 0.25 to 0.6 V in size (Sivasubramani et al., VLSI Symposium 2007).", "limits": "There is no silicon channel, gate metal or fixed charge, and the layer was put at the interface by hand. The potentials have no explicit long-range electrostatics. PET-MAD's energies favour large dipoles more than r²SCAN's do, so it probably exaggerates differences between layers. The slab's free faces can set its gap. The melt's height is fixed by an assumed volume for each oxide, which the added thickness mostly repeats.", "note": "This is one small glass. Its step scatters from glass to glass by 0.6 to 1.2 V, depending on the layer, so only the mean of many is a prediction. A state's shares are as the DFT code divides it among the atoms, and another division would give other shares.", "zero_of_the_shifts": "The blank only adds HfO₂ to HfO₂, which should shift nothing, yet its vacuum step lies 0.26 ± 0.05 V from that of the stack with no layer, for an unknown cause. So the zero of these shifts is unsure by about that much, and those from the blank were mostly more negative than the measured ones.", "threshold_shift_of_all_cells_V": {"mean": -0.526, "standard_error": 0.096, "cells": 126, "mean_from_the_stack_with_no_layer": -0.262}, "r2SCAN": {"vacuum_step_hafnia_less_silica_eV": -2.546, "slab_gap_eV": 2.595, "highest_filled_state_shares": {"O": 0.95, "Si": 0.04, "Hf": 0.0, "Sr": 0.01, "P": 0.0}, "lowest_empty_state_shares": {"O": 0.38, "Si": 0.0, "Hf": 0.62, "Sr": 0.0, "P": 0.0}, "threshold_shift_V": 0.688, "largest_force_left_eV_per_angstrom": 0.107, "dopants": {"P": {"effective_coordination_number": 3.88, "oxygen_bond_angstrom": 1.536, "share_of_its_oxygens_on_Si": 0.17, "share_of_its_oxygens_on_Hf": 0.52}, "Sr": {"effective_coordination_number": 5.67, "oxygen_bond_angstrom": 2.561, "share_of_its_oxygens_on_Si": 0.38, "share_of_its_oxygens_on_Hf": 0.15}}, "Si_O_Si_bridges": 46, "oxygens_on_one_Si": 5, "O_O_bonds": 0}, "structure_from_the_learned_potentials": {"cell_angstrom": [10.5, 10.5, 30.0], "elements": "O O Si O Si O O O O O Si Si O O O O O O O Si O O Si O O O O O Si O O O O Si O Si O Si O O Si O O O Si O O O Si O Si Si Si Si Si O O O O O O O O O Si Si Si Si O Si O Si Hf O O O Hf Hf O O O O O O Hf Hf O O O O O O O O O O O O O O O Hf Hf O O Hf Hf O O Hf Hf O O O Hf O O Hf Hf Hf O Hf O O O O O Hf O O Hf Hf O Hf O O O O Hf Hf O O Hf Hf Sr P O O O P O P O O O O Sr O P O P O O P O O O O O", "tags": "0001001101111000001110110011010100000101011001001011111111001111100000001122122121212221211112212222221121111222212211221121211222112111121211121111111111111111111111111", "positions_angstrom": [[3.497, 2.172, 6.24], [4.709, 10.22, 8.567], [0.591, 2.062, 8.602], [7.517, 2.599, 9.323], [2.102, 1.363, 6.25], [1.678, 7.81, 5.143], [0.633, 2.086, 10.21], [3.754, 3.445, 12.276], [9.574, 1.588, 8.259], [8.624, 0.344, 10.395], [6.936, 4.043, 9.712], [9.442, 5.158, 11.319], [5.562, 3.991, 10.512], [1.025, 2.388, 5.585], [9.637, 4.157, 6.333], [4.038, 8.484, 5.795], [7.383, 0.137, 8.21], [5.687, 0.768, 6.4], [4.926, 7.653, 10.63], [4.394, 4.633, 11.398], [10.298, 5.935, 10.162], [10.448, 8.305, 8.876], [4.664, 1.052, 9.587], [8.041, 4.796, 10.599], [1.365, 6.654, 7.523], [8.922, 6.267, 7.954], [8.319, 7.657, 10.233], [2.341, 7.785, 9.785], [2.509, 8.99, 5.901], [9.042, 9.074, 12.39], [2.26, 10.498, 5.375], [3.418, 1.416, 10.521], [4.19, 7.248, 8.171], [8.236, 1.189, 9.078], [9.948, 6.637, 5.608], [6.011, 10.142, 7.542], [7.526, 5.428, 5.914], [3.766, 7.006, 9.715], [5.747, 3.474, 6.315], [4.222, 8.271, 13.059], [4.978, 2.168, 6.855], [9.093, 6.364, 12.41], [10.177, 3.856, 11.925], [4.911, 2.234, 8.498], [9.001, 5.64, 6.462], [6.782, 7.7, 12.452], [5.216, 6.1, 6.275], [1.629, 1.094, 7.799], [0.335, 2.353, 11.789], [0.963, 3.523, 7.962], [5.212, 7.371, 12.209], [9.482, 7.04, 9.261], [3.062, 9.323, 13.595], [3.251, 1.665, 12.167], [8.284, 7.692, 11.866], [3.515, 5.499, 10.3], [4.948, 5.759, 12.49], [1.729, 2.236, 12.547], [6.573, 4.87, 8.368], [2.074, 9.091, 7.453], [5.912, 0.99, 10.688], [1.716, 8.625, 13.985], [9.825, 1.224, 12.455], [2.893, 0.09, 12.61], [8.726, 0.139, 11.977], [6.244, 4.941, 6.761], [4.938, 7.596, 6.803], [1.471, 7.997, 8.448], [6.199, 8.6, 7.075], [1.042, 6.544, 5.924], [1.518, 5.007, 5.64], [0.704, 3.779, 6.36], [6.483, 6.23, 20.391], [5.212, 7.839, 20.104], [6.38, 6.554, 23.042], [9.88, 4.031, 22.852], [6.478, 9.58, 20.547], [8.13, 5.438, 23.334], [8.126, 9.318, 24.788], [7.121, 6.36, 18.36], [6.38, 4.029, 22.85], [8.42, 10.313, 21.14], [2.88, 6.553, 23.044], [2.876, 8.684, 19.532], [4.63, 5.439, 23.334], [1.128, 0.191, 23.32], [8.133, 6.879, 24.854], [8.272, 2.464, 21.534], [9.879, 1.31, 23.034], [5.81, 0.365, 16.157], [7.784, 7.893, 20.716], [8.203, 5.397, 21.254], [6.464, 4.242, 19.597], [4.627, 9.319, 24.792], [4.63, 6.878, 24.857], [0.674, 2.826, 20.903], [6.377, 9.282, 22.839], [4.628, 4.065, 24.803], [9.88, 6.556, 23.032], [4.628, 1.623, 24.849], [9.88, 9.285, 22.837], [6.381, 8.028, 24.425], [2.765, 3.219, 20.743], [4.548, 5.694, 21.229], [2.88, 9.279, 22.838], [6.399, 2.725, 20.898], [9.691, 1.506, 20.574], [9.165, 3.419, 19.304], [8.606, 9.97, 16.998], [1.129, 5.439, 23.333], [9.88, 8.026, 24.419], [1.13, 4.065, 24.805], [1.129, 1.622, 24.851], [4.685, 10.359, 21.226], [2.88, 8.028, 24.425], [2.879, 1.306, 23.033], [1.538, 5.21, 21.046], [7.085, 0.628, 17.645], [9.88, 2.772, 24.432], [6.379, 2.772, 24.431], [2.685, 1.463, 19.802], [9.77, 8.555, 20.864], [8.128, 4.065, 24.807], [7.278, 2.524, 17.14], [2.878, 4.029, 22.849], [3.511, 4.86, 16.596], [6.182, 9.441, 18.523], [4.628, 0.19, 23.318], [1.125, 6.878, 24.854], [6.379, 1.306, 23.036], [7.786, 4.184, 17.953], [2.727, 10.281, 20.643], [8.129, 1.623, 24.853], [2.778, 6.852, 20.674], [0.746, 0.033, 21.177], [5.327, 7.237, 16.833], [1.069, 7.742, 21.179], [1.128, 9.318, 24.791], [9.982, 4.552, 20.677], [8.129, 0.192, 23.319], [4.53, 2.655, 21.377], [6.661, 1.121, 19.65], [4.467, 8.407, 18.209], [2.879, 2.772, 24.428], [4.858, 3.683, 14.901], [9.922, 10.125, 17.839], [3.138, 6.426, 18.6], [0.592, 10.075, 16.943], [7.76, 7.39, 16.06], [4.246, 0.341, 16.062], [3.78, 10.089, 17.348], [6.749, 6.607, 16.797], [9.941, 9.046, 18.964], [6.935, 2.764, 12.379], [6.619, 5.11, 16.362], [3.752, 1.74, 15.884], [10.234, 8.414, 15.13], [3.904, 9.882, 14.923], [2.887, 5.021, 17.922], [3.316, 4.019, 18.99], [0.038, 5.843, 17.745], [4.89, 1.395, 12.926], [10.126, 6.069, 19.234], [6.241, 1.477, 12.178], [0.455, 7.046, 16.999], [9.592, 0.945, 18.617], [1.301, 4.828, 17.868], [7.217, 0.321, 12.648], [9.456, 4.994, 17.076]]}, "structure_after_r2SCAN": {"cell_angstrom": [10.5, 10.5, 30.0], "elements": "O O Si O Si O O O O O Si Si O O O O O O O Si O O Si O O O O O Si O O O O Si O Si O Si O O Si O O O Si O O O Si O Si Si Si Si Si O O O O O O O O O Si Si Si Si O Si O Si Hf O O O Hf Hf O O O O O O Hf Hf O O O O O O O O O O O O O O O Hf Hf O O Hf Hf O O Hf Hf O O O Hf O O Hf Hf Hf O Hf O O O O O Hf O O Hf Hf O Hf O O O O Hf Hf O O Hf Hf Sr P O O O P O P O O O O Sr O P O P O O P O O O O O", "tags": "0001001101111000001110110011010100000101011001001011111111001111100000001122122121212221211112212222221121111222212211221121211222112111121211121111111111111111111111111", "positions_angstrom": [[3.497, 2.172, 6.24], [4.709, 10.22, 8.567], [0.591, 2.062, 8.602], [7.531, 2.6, 9.355], [2.102, 1.363, 6.25], [1.678, 7.81, 5.143], [0.615, 2.083, 10.214], [3.727, 3.36, 12.155], [9.574, 1.588, 8.259], [8.607, 0.325, 10.384], [6.951, 4.054, 9.71], [9.474, 5.154, 11.307], [5.588, 3.997, 10.52], [1.025, 2.388, 5.585], [9.637, 4.157, 6.333], [4.038, 8.484, 5.795], [7.383, 0.137, 8.21], [5.687, 0.768, 6.4], [4.901, 7.598, 10.627], [4.349, 4.593, 11.333], [10.314, 5.921, 10.138], [10.448, 8.305, 8.876], [4.639, 1.046, 9.563], [8.057, 4.786, 10.623], [1.365, 6.654, 7.523], [8.922, 6.267, 7.954], [8.314, 7.635, 10.204], [2.334, 7.77, 9.786], [2.509, 8.99, 5.901], [8.996, 9.064, 12.358], [2.26, 10.498, 5.375], [3.361, 1.347, 10.465], [4.19, 7.248, 8.171], [8.236, 1.189, 9.078], [9.948, 6.637, 5.608], [6.011, 10.142, 7.542], [7.526, 5.428, 5.914], [3.745, 6.977, 9.694], [5.747, 3.474, 6.315], [4.377, 8.324, 13.072], [4.978, 2.168, 6.855], [9.151, 6.382, 12.389], [10.194, 3.856, 11.938], [4.911, 2.234, 8.498], [9.001, 5.64, 6.462], [6.793, 7.571, 12.411], [5.216, 6.1, 6.275], [1.629, 1.094, 7.799], [0.316, 2.34, 11.792], [0.963, 3.523, 7.962], [5.212, 7.306, 12.192], [9.496, 7.034, 9.246], [3.037, 9.207, 13.454], [3.185, 1.572, 12.107], [8.275, 7.66, 11.824], [3.49, 5.453, 10.229], [4.87, 5.706, 12.464], [1.7, 2.169, 12.556], [6.573, 4.87, 8.368], [2.074, 9.091, 7.453], [5.885, 1.035, 10.676], [1.773, 8.314, 13.613], [9.768, 1.233, 12.448], [2.815, -0.008, 12.508], [8.689, 0.135, 11.961], [6.244, 4.941, 6.761], [4.938, 7.596, 6.803], [1.471, 7.997, 8.448], [6.199, 8.6, 7.075], [1.042, 6.544, 5.924], [1.518, 5.007, 5.64], [0.704, 3.779, 6.36], [6.696, 6.118, 19.767], [5.41, 7.741, 19.492], [6.596, 6.428, 22.392], [10.096, 3.905, 22.203], [6.704, 9.473, 19.911], [8.346, 5.312, 22.685], [8.341, 9.192, 24.138], [7.31, 6.281, 17.77], [6.596, 3.903, 22.201], [8.641, 10.222, 20.506], [3.095, 6.427, 22.394], [3.065, 8.578, 18.995], [4.845, 5.313, 22.684], [1.344, 0.065, 22.67], [8.349, 6.753, 24.205], [8.506, 2.385, 20.863], [10.095, 1.184, 22.384], [5.792, 0.27, 15.657], [7.99, 7.784, 20.107], [8.398, 5.275, 20.624], [6.69, 4.124, 18.966], [4.843, 9.192, 24.142], [4.845, 6.752, 24.208], [0.879, 2.736, 20.282], [6.592, 9.156, 22.189], [4.844, 3.939, 24.154], [10.096, 6.43, 22.383], [4.843, 1.497, 24.199], [10.096, 9.158, 22.187], [6.596, 7.902, 23.775], [2.975, 3.193, 20.075], [4.758, 5.575, 20.593], [3.095, 9.153, 22.188], [6.607, 2.611, 20.259], [9.92, 1.404, 19.916], [9.385, 3.322, 18.648], [8.779, 9.908, 16.326], [1.344, 5.313, 22.683], [10.096, 7.9, 23.77], [1.346, 3.939, 24.155], [1.345, 1.496, 24.201], [4.906, 10.275, 20.57], [3.095, 7.902, 23.775], [3.094, 1.179, 22.383], [1.755, 5.109, 20.41], [7.229, 0.518, 17.0], [10.095, 2.646, 23.782], [6.595, 2.645, 23.781], [2.82, 1.478, 19.11], [9.978, 8.441, 20.198], [8.344, 3.938, 24.157], [7.437, 2.422, 16.509], [3.093, 3.903, 22.199], [3.593, 4.905, 15.95], [6.444, 9.288, 17.909], [4.843, 0.063, 22.669], [1.34, 6.751, 24.205], [6.595, 1.18, 22.386], [7.989, 4.065, 17.313], [2.969, 10.297, 19.922], [8.345, 1.496, 24.203], [2.982, 6.798, 20.094], [0.985, -0.073, 20.518], [5.512, 7.174, 16.249], [1.232, 7.603, 20.58], [1.344, 9.191, 24.141], [10.177, 4.431, 20.043], [8.345, 0.066, 22.669], [4.724, 2.555, 20.703], [6.872, 1.011, 19.008], [4.655, 8.323, 17.651], [3.095, 2.645, 23.779], [5.055, 3.604, 14.477], [10.092, 10.062, 17.177], [3.324, 6.382, 18.014], [0.77, 9.994, 16.301], [7.94, 7.304, 15.486], [4.23, 0.358, 15.835], [4.004, 10.212, 17.25], [6.921, 6.531, 16.218], [10.083, 8.986, 18.31], [6.749, 2.752, 12.529], [6.796, 5.038, 15.785], [3.799, 1.766, 15.66], [10.247, 8.184, 14.628], [3.591, 9.798, 14.931], [3.062, 4.991, 17.315], [3.585, 3.974, 18.326], [0.224, 5.764, 17.185], [4.792, 1.268, 12.882], [10.256, 5.999, 18.659], [6.158, 1.44, 12.182], [0.683, 6.971, 16.481], [9.771, 0.878, 17.952], [1.477, 4.754, 17.378], [7.175, 0.317, 12.617], [9.656, 4.934, 16.471]]}, "run_times": ["melt and quench of 2 cells with the learned potential PET-MAD, 64 runs (169 atoms): 3,320 to 8,867 s each on 4 vCPUs (AMD EPYC).", "r²SCAN relaxation, 127 runs (169 atoms): 142 to 1,340 s each on 16 vCPUs (AMD EPYC, Intel Xeon).", "HSE06 single point, 4 runs (169 atoms): 420 to 1,516 s each on 16 vCPUs (AMD EPYC, Intel Xeon)."]}